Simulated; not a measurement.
{"formula": "EuVSi2O7", "space_group": "C2", "property": "orbital make-up of the electronic states", "method": {"name": "r²SCAN+U (U = 1 eV on V), with Löwdin's projections of the states", "program": "our DFT code", "known_error": "In our tests on eleven compounds of Cr to Ni, VASP's U, which acts on other orbitals than our DFT code's, gave the d states 1 to 9 points more of the valence edge, in one made the lowest empty state another band's, and moved the d states' centre up by up to 0.4 eV and the anion's p down by up to 0.6 in the five where those were compared, while another choice of orbitals often changes a share by 10 to 60% of itself."}, "notes": ["Our DFT code projects the states on free atoms' orbitals, made orthogonal by Löwdin's method, and our own script averages over energy, so counts and shares are approximate.", "A shell's centre is the mean energy of the middle 80% of its filled states, over all its element's atoms, and its marks are the means around their 10% and 90% points. Its count includes its share of the bonds, so a formally empty shell has one too.", "What a shell has below the lowest energy that is counted, as in the 2s bands of N, O and F, is left out, so its count can be short.", "Energies are from the Fermi level, and states are counted down to −12 eV. A shell may have gaps between its marks, so its centre is a mean and needn't be a level. Weight in a distant band can pull a mark far out, and the centre too.", "The U lowers the filled states of the shell that it acts on and raises the empty ones, so these figures depend on its size.", "Densities of states are of both spins, and are converged to about 5%, except beside narrow peaks and in dips. Those at the Fermi level are averaged over about 0.1 eV, so beside a steep edge they take in its tail.", "The rest of the states lies in shells that aren't named, such as most elements' outer s, or in no orbital, as between the atoms. Most metals' empty p shells aren't projected on, so their neighbours' counts and shares take in part of that weight.", "The d shell of Eu is wide enough to take in part of the neighbours' states, so its weight in the filled states and at the Fermi level can be too high.", "These states are calculated without spin–orbit coupling, which would split Eu 4f.", "The remaining notes are on the crystal's structure and ground state.", "r²SCAN can make the volume of a compound of divalent Eu 5% too small. It also binds trivalent Eu too weakly, by about 0.6 eV for each Eu atom beyond its usual error, in our test against measurement.", "r²SCAN+U can choose the wrong magnetic order, or give one to a crystal that really has none."], "caution": "Some of these results are doubtful; see the notes after them.", "values": {"filled_shells": {"Eu 5d": {"electrons_per_atom": 1.0, "centre_eV": -4.82, "lower_mark_eV": -7.2, "upper_mark_eV": -2.8}, "Eu 4f": {"electrons_per_atom": 6.4, "centre_eV": -0.94, "lower_mark_eV": -1.6, "upper_mark_eV": -0.5}, "V 3d": {"electrons_per_atom": 3.0, "centre_eV": -2.94, "lower_mark_eV": -6.6, "upper_mark_eV": -0.2}, "Si 3p": {"electrons_per_atom": 0.9, "centre_eV": -6.09, "lower_mark_eV": -8.0, "upper_mark_eV": -3.8}, "O 2p": {"electrons_per_atom": 5.1, "centre_eV": -4.47, "lower_mark_eV": -7.3, "upper_mark_eV": -2.5}}, "states_at_the_fermi_level_per_eV_per_atom": 0.25, "mean_states_per_eV_per_atom_in_ranges_from_the_fermi_level": {"−1.5 to 0 eV": 0.49, "−0.3 to 0 eV": 0.31, "0 to 0.3 eV": 0.3, "0 to 1.5 eV": 0.12}, "shares_at_the_fermi_level_percent": {"Eu 4f": 64, "V 3d": 23, "O 2p": 11, "the rest": 1}, "states_at_the_fermi_level_per_eV_per_atom_of_its_element": {"Eu 5d": 0.012, "Eu 4f": 1.8, "V 3d": 0.64, "Si 3p": 0.006, "O 2p": 0.042}}, "structure": {"cell": {"a": 6.723, "b": 8.426, "c": 4.617, "beta": 99.4}, "sites": [["Eu", "2a", 0, 0, 0], ["V", "2a", 0, 0.6006, 0], ["Si", "4c", 0.2175, 0.2765, 0.4243], ["O", "2b", 0, 0.2062, 0.5], ["O", "4c", 0.1279, 0.7843, 0.2706], ["O", "4c", 0.1866, 0.4398, 0.2384], ["O", "4c", 0.2168, 0.6345, 0.7825]], "relaxed_in": "r²SCAN+U (U = 1 eV on V)", "starting_structure": "a calculated one from the Alexandria database"}, "ground_state": {"method": "r²SCAN+U", "program": "our DFT code", "energy_above_hull_meV_per_atom": 63, "magnetic_order": "ferromagnetic", "kind_of_order_is_decided_in_this_method": false}, "notes_on_the_results": {"notes": ["Averaged over about 0.1 eV, the curve that gives the ranges' means has 0.440 at its own Fermi level, so the figures at the Fermi level depend much on how the states are smeared and sampled.", "Within 1.5 eV of the Fermi level the density of states, per eV and atom and averaged over about 0.1 eV, is highest (1.20) at −0.70 eV. It stays above half of that from −0.83 to −0.53 eV. Unaveraged, it is under 0.002, as in a gap or a very light band, from about +0.21 to +1.11 eV.", "The remaining notes are on the crystal's structure and ground state.", "Its Eu has a moment of about 6 μB, which marks it as trivalent, or nearly so. The real trivalent ion has no moment in its ground state, since its orbital moment, which is left out here, cancels its spin. r²SCAN+U also puts its one empty majority-spin 4f level at or just above the Fermi level, which closes any real gap or makes it far too narrow.", "The magnetic order is undecided, since the lowest states are too close to rank with confidence.", "The electrons with a U may settle in several states, and this is the lowest that a search found in this cell.", "r²SCAN puts europium's filled 4f states too high, which often closes a gap, and then makes its magnetic order unreliable. In that functional the crystal's electrons nearly fill whole bands, so the real one may well be a semiconductor."]}, "run_times": {"this_property": ["Our DFT code, r²SCAN+U single point with density of states (11 atoms, 392 k-points, 2,535-point k-mesh for the density of states, spin-polarised): 4.7 min on 16 vCPUs (Intel Xeon)."]}}